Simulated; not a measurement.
{"formula": "RbMg4As2P", "space_group": "P4/mmm", "property": "band gap", "method": {"name": "HSE06, without phonons or spin–orbit coupling, but for the values that name the coupling", "program": "dft", "known_error": "In our tests on 150 semiconductors to which it gave 1 to 4 eV, HSE06 missed the measured gap by 0.3 eV on average, and was up to about 1 eV too narrow in ionic ones."}, "notes": ["HSE06's band edges were sought on its k-mesh, at points where the ground state's bands lie at or near their edges, and where its own levels pointed to a narrower gap. So a place that symmetry doesn't fix is usually taken from those bands, and is only rough.", "Coordinates of k are in the reciprocal axes of the conventional cell."], "structure": {"cell": {"a": 4.398, "c": 10.332}, "sites": [["Rb", "1a", 0, 0, 0], ["Mg", "4i", 0, 0.5, 0.3428], ["As", "2h", 0.5, 0.5, 0.2106], ["P", "1b", 0, 0, 0.5]], "relaxed_in": "r²SCAN+rVV10", "starting_structure": "a calculated one, made by putting other elements into a structure from the Materials Project or the Crystallography Open Database and relaxing it with the learned potential PET-OMat"}, "values": {"band_gap_eV": 1.84, "gap_type": "indirect", "valence_top_at": "near k = (0.09, 0.09, 0)", "conduction_bottom_at": "M", "least_direct_gap_eV": 1.95, "least_direct_gap_at": "Γ", "band_gap_with_spin_orbit_eV": 1.82}, "ground_state": {"method": "r²SCAN+rVV10", "program": "dft", "energy_above_hull_meV_per_atom": 26, "band_gap_eV": 1.57, "magnetic_order": "none"}, "notes_on_the_results": {"notes": ["The gap with spin–orbit coupling is HSE06's, less the 0.02 eV that the coupling takes from the gap in r²SCAN on this structure."]}, "run_times": {"this_property": ["HSE06 single point with band energies (8 atoms, 64 k-points, bands at 2 k-points): 7 s on 16 vCPUs (AMD EPYC).", "r²SCAN single point, 2 runs (8 atoms): 8 s (64 k-points) and 18 s (196 k-points) on 4 vCPUs (Intel Xeon).", "r²SCAN single point with band energies, 2 runs (8 atoms, 64 k-points): 7 s (bands at 24 k-points) and 11 s (bands at 41 k-points) on 4 vCPUs (Intel Xeon).", "r²SCAN+SOC single point with band energies (8 atoms, 64 k-points, with a search for the band edges over many further k-points): 10 s on 16 vCPUs (AMD EPYC).", "Together these used 7.5 vCPU-minutes.", "Of these, the runs added for a study of the band edges with spin–orbit coupling (methods run: r²SCAN, r²SCAN+SOC) used 5.6 vCPU-minutes.", "A calculation may also rest on runs that weren't added for it."]}}